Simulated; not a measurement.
{"formula": "Ba2SrSn2As4", "space_group": "C2/m", "property": "orbital make-up of the electronic states", "method": {"name": "r²SCAN+rVV10, with Löwdin's projections of the states", "program": "our DFT code", "known_error": "In our tests on 61 crystals, our DFT code and VASP agreed within 0.05 eV on a centre and 1 point on a share nine times in ten, but another choice of orbitals often changes a share by 10 to 60% of itself, and typically moves a centre by 0.1 eV, or by 0.3 for an early metal's d and 0.7 for a metal's p."}, "notes": ["Our DFT code projects the states on free atoms' orbitals, made orthogonal by Löwdin's method, and our own script averages over energy, so counts and shares are approximate.", "A shell's centre is the mean energy of the middle 80% of its filled states, over all its element's atoms, and its marks are the means around their 10% and 90% points. Its count includes its share of the bonds, so a formally empty shell has one too.", "Energies are from the Fermi level, and states are counted down to −17 eV. A shell may have gaps between its marks, so its centre is a mean and needn't be a level. Weight in a distant band can pull a mark far out, and the centre too.", "Densities of states are of both spins, and are converged to about 5%, except beside narrow peaks and in dips. Those at the Fermi level are averaged over about 0.1 eV, so beside a steep edge they take in its tail.", "The rest of the states lies in shells that aren't named, such as most elements' outer s, or in no orbital, as between the atoms. Most metals' empty p shells aren't projected on, so their neighbours' counts and shares take in part of that weight.", "The empty d shells of Ba and Sr are projected on for the shares, and not for the counts.", "The d shells of Ba and Sr are wide enough to take in part of the neighbours' states, so their weight at the Fermi level can be too high.", "These states are calculated without spin–orbit coupling, which would split Ba 5p and Sn 5p."], "values": {"filled_shells": {"Ba 5p": {"electrons_per_atom": 6.0, "centre_eV": -14.48, "lower_mark_eV": -14.7, "upper_mark_eV": -14.0}, "Sn 5s": {"electrons_per_atom": 1.5, "centre_eV": -7.62, "lower_mark_eV": -12.1, "upper_mark_eV": -1.8}, "Sn 5p": {"electrons_per_atom": 2.4, "centre_eV": null, "lower_mark_eV": null, "upper_mark_eV": -1.5}, "As 4s": {"electrons_per_atom": 1.8, "centre_eV": -10.81, "lower_mark_eV": -12.4, "upper_mark_eV": -6.1}, "As 4p": {"electrons_per_atom": 4.2, "centre_eV": -2.81, "lower_mark_eV": -5.8, "upper_mark_eV": -1.3}}, "states_at_the_fermi_level_per_eV_per_atom": 0.12, "mean_states_per_eV_per_atom_in_ranges_from_the_fermi_level": {"−1.5 to 0 eV": 0.24, "−0.3 to 0 eV": 0.14, "0 to 0.3 eV": 0.17, "0 to 1.5 eV": 0.55}, "shares_at_the_fermi_level_percent": {"As 4p": 36, "Sn 5s": 18, "Sn 5p": 18, "Ba 5d": 15, "As 4s": 5, "Sr 4d": 3, "the rest": 6}, "states_at_the_fermi_level_per_eV_per_atom_of_its_element": {"Ba 5d": 0.082, "Sr 4d": 0.031, "Sn 5s": 0.1, "Sn 5p": 0.098, "As 4s": 0.014, "As 4p": 0.1}}, "structure": {"cell": {"a": 15.975, "b": 4.901, "c": 7.384, "beta": 107.54}, "sites": [["Ba", "4i", 0.1334, 0, 0.5709], ["Sr", "2a", 0, 0, 0], ["Sn", "4i", 0.3313, 0, 0.982], ["As", "4i", 0.2106, 0, 0.1907], ["As", "4i", 0.4765, 0, 0.2764]], "relaxed_in": "r²SCAN+rVV10", "starting_structure": "a calculated one from the Alexandria database"}, "ground_state": {"method": "r²SCAN+rVV10", "program": "our DFT code", "energy_above_hull_meV_per_atom": 115, "magnetic_order": "none"}, "notes_on_the_results": {"notes": ["Part of Sn 5p lies far down, among the s bands, which pull its lower mark down to −11.4 eV, and can pull its centre too, which comes out at −4.61 eV, so neither is given as a value.", "Within 1.5 eV of the Fermi level the density of states, per eV and atom and averaged over about 0.1 eV, is highest (0.93) at +1.30 eV. Within 1.5 eV of the Fermi level it is lowest (0.12) at the Fermi level."]}, "run_times": {"this_property": ["Our DFT code, r²SCAN+rVV10 single point with density of states, 2 runs (9 atoms, 320 k-points, 1,960-point k-mesh for the density of states): 97 s to 2.0 min each on 16 vCPUs (Intel Xeon).", "Of these, the runs added for the analysis of the shells (methods run: r²SCAN+rVV10) used 26 vCPU-minutes.", "Of these, the runs added for the analysis of the Fermi level (methods run: r²SCAN+rVV10) used 33 vCPU-minutes.", "A calculation may also rest on runs that weren't added for it."]}}